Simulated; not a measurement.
{"formula": "C11H12ClN3O", "space_group": "P-1", "property": "effective masses", "method": {"name": "r²SCAN+rVV10 without spin–orbit coupling or phonons, as the bare bands' conductivity masses, averaged over each edge's carriers at 300 K", "program": "The DFT code and BoltzTraP2 26.3.1"}, "notes": ["A carrier's mass is the harmonic mean over directions.", "The distance to the next band is the least at one k-point, among the states within 0.1 eV of the edge.", "Values are capped at 50 mₑ. A heavier mass is only rough, and the interpolation's noise can make it far too light.", "Coordinates of k are in the reciprocal axes of the conventional cell.", "The remaining notes are on the crystal's structure and ground state.", "In a crystal of molecules, the gap in r²SCAN+rVV10 was typically 35 to 45% narrower than by G₀W₀ in our tests."], "structure": {"cell": {"a": 7.353, "b": 9.016, "c": 8.856, "alpha": 72.01, "beta": 68.93, "gamma": 77.25}, "sites": [["C", "2i", 0.0029, 0.0602, 0.2821], ["C", "2i", 0.0275, 0.0967, 0.6855], ["C", "2i", 0.0705, 0.5309, 0.2028], ["C", "2i", 0.0784, 0.8128, 0.1993], ["C", "2i", 0.1297, 0.3209, 0.5819], ["C", "2i", 0.1348, 0.1254, 0.1324], ["C", "2i", 0.216, 0.8749, 0.0447], ["C", "2i", 0.2377, 0.0357, 0.0149], ["C", "2i", 0.3289, 0.7947, 0.9212], ["C", "2i", 0.4549, 0.871, 0.7735], ["C", "2i", 0.4713, 0.028, 0.7481], ["H", "2i", -0.0142, 0.4384, 0.2936], ["H", "2i", 0.0399, 0.5572, 0.0849], ["H", "2i", 0.0779, 0.8715, 0.6272], ["H", "2i", 0.1644, 0.2457, 0.1016], ["H", "2i", 0.2082, 0.42, 0.5034], ["H", "2i", 0.2273, 0.4938, 0.1827], ["H", "2i", 0.3193, 0.672, 0.9401], ["H", "2i", 0.3424, 0.6164, 0.5982], ["H", "2i", 0.3742, 0.6411, 0.4111], ["H", "2i", 0.3841, 0.2206, 0.8446], ["H", "2i", 0.432, 0.9036, 0.3639], ["H", "2i", 0.4552, 0.1881, 0.3229], ["O", "2i", 0.2948, 0.6837, 0.5067], ["N", "2i", 0.0104, 0.6691, 0.269], ["N", "2i", 0.1569, 0.1835, 0.5495], ["N", "2i", 0.3666, 0.1032, 0.866], ["Cl", "2i", 0.4319, 0.4457, 0.8025]], "relaxed_in": "r²SCAN+rVV10", "starting_structure": "a measured one from the Crystallography Open Database"}, "values": {"electron_mass_mₑ": 3.3, "electron_masses_by_direction_mₑ": {"at 8° from the normal to the bc plane": 1.7, "at 4° from c": 3.3, "normal to the ac plane": "over 50"}, "electron_density_of_states_mass_mₑ": 4.0, "effective_density_of_conduction_states_at_300_K_per_cm3": 2e+20, "conduction_bottom_at": "zone-boundary point k = (0, 0.5, 0)", "distance_to_the_next_conduction_band_eV": 0.32, "hole_mass_mₑ": 11, "hole_masses_by_direction_mₑ": {"at 4° from [01−1]": 4.5, "at 5° from the normal to the bc plane": 33, "at 4° from [011]": "over 50"}, "hole_density_of_states_mass_mₑ": 11, "effective_density_of_valence_states_at_300_K_per_cm3": 9e+20, "valence_top_at": "zone-boundary point k = (0.5, 0.5, 0)", "distance_to_the_next_valence_band_eV": 0.03}, "ground_state": {"method": "r²SCAN+rVV10", "program": "dft", "energy_above_hull_meV_per_atom": 171, "magnetic_order": "none"}, "notes_on_the_results": {"notes": ["Electrons, whose edge lies at the zone-boundary point k = (0, 0.5, 0): 1.66 mₑ at 8° from the normal to the bc plane, 3.29 at 4° from c and 69 normal to the ac plane, with a harmonic mean of 3.26. Their density-of-states mass, with all bands and valleys, is 3.96 mₑ. At the edge's own wavevector, the next band lies 0.50 eV higher. Among the states within 0.1 eV of the edge, that vertical distance falls to about 0.32 eV.", "Holes, whose edge lies at the zone-boundary point k = (0.5, 0.5, 0): 4.49 mₑ at 4° from [01−1], 33.2 at 5° from the normal to the bc plane and 73 at 4° from [011], with a harmonic mean of 11.3. Their density-of-states mass, with all bands and valleys, is 10.9 mₑ. At the edge's own wavevector, the next band lies 0.29 eV lower. Among the states within 0.1 eV of the edge, that vertical distance falls to about 0.03 eV.", "The remaining notes are on the crystal's structure and ground state.", "Its volume ends 5% smaller than in the measured structure from which it began. The calculation leaves out thermal and zero-point expansion."], "on_the_method": {"known_error": "We have no test on crystals of molecules or on bands as narrow as its electrons' and holes', whose masses depend strongly on the functional, and whose real carriers often hop as small polarons."}}, "run_times": {"this_property": ["r²SCAN+rVV10 single point with band energies, 4 runs (56 atoms, 3×3×3 k-mesh): from 16 s (bands at 58 k-points) to 42 s (bands at 320 k-points) on 16 vCPUs, summing to 2.2 min.", "BoltzTraP2, band interpolation and Boltzmann transport (56 atoms, 5 bands, 321 irreducible k-points): 3 s on 4 vCPUs (AMD EPYC).", "Together these used 35 vCPU-minutes."]}}